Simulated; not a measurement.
{"formula": "BaPt2Ge", "space_group": "Pmmn", "property": "Bader charges", "method": {"name": "r²SCAN, with Bader's analysis of the density", "program": "our DFT code", "known_error": "In our tests on over 100 crystals, our DFT code's and VASP's mean charges of an element differed by 0.01 e in the median, and by about 0.3 e at most, in perchlorates, where our DFT code's match a calculation with all the electrons."}, "notes": ["A Bader charge is not an oxidation state: in a salt it's usually smaller, and in an alloy it also counts how the atoms share the space.", "Our own script averages the atoms' charges, and gives any maximum of the density on a bond between two like atoms of a non-metal or metalloid to those atoms.", "Electrons between the atoms, as in an electride, count as an atom's unless the density has a maximum there.", "The values leave out spin–orbit coupling."], "values": {"mean_charges_e": {"Ba": 1.34, "Pt": -0.83, "Ge": 0.33}, "mean_basin_volumes_Å3": {"Ba": 27.6, "Pt": 24.6, "Ge": 18.3}}, "structure": {"origin_choice": 2, "cell": {"a": 4.393, "b": 7.028, "c": 6.158}, "sites": [["Ba", "2a", 0.25, 0.25, 0.1264], ["Pt", "4e", 0.25, 0.0563, 0.6176], ["Ge", "2b", 0.25, 0.75, 0.391]], "relaxed_in": "r²SCAN", "starting_structure": "a calculated one from the Alexandria database"}, "ground_state": {"method": "r²SCAN", "program": "our DFT code", "energy_above_hull_meV_per_atom": 70, "magnetic_order": "none"}, "notes_on_the_results": {"notes": ["The remaining notes are on the crystal's structure and ground state.", "Another structure of this formula, one from OQMD in space group Pnma, lies 60 meV per atom below the crystal."]}, "run_times": {"this_property": ["Our DFT code, r²SCAN single point with Bader charges (8 atoms, 480 k-points): 51 s on 4 vCPUs (Intel Xeon)."]}}